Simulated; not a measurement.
{"formula": "In2Ti2O7", "space_group": "C2/m", "property": "point defect", "of": {"defect": "Ti on In's site"}, "method": {"name": "DD-RSH-CAM supercell at one k-point, with the atoms held where r²SCAN left them after a search in PBEsol, and corrected for its size", "program": "VASP 6.6.1, with our DFT code for the band gap and the permittivities, and pydefect 0.10.1 for the correction"}, "notes": ["Charges from +1 to −3 were calculated, in a supercell of 66 atoms whose images lie 10.4 Å apart. There, at one mean-value k-point, away from Γ, VASP relaxed 18 defect structures with PBEsol, and then, with r²SCAN, the best at each charge that the defect held. A relaxation stops, often at its first step in the second functional, once it is predicted to gain under 4 meV more in the first or 8 meV in the second, and that gain is counted. One that runs out of steps may have up to 50 meV left. The size correction (after Kumagai and Oba) uses a static permittivity of 10.6 to 18.1 by axis.", "VASP then ran DD-RSH-CAM on four of the defect's structures and on the perfect cell, with the atoms held. Those are the states that were stable in r²SCAN or might become so, with any other spin that lay lowest in PBEsol but that neither of the two could hold, and the hybrid hasn't tested any other charge. The valence-band top is the perfect cell's highest level, moved by r²SCAN's step from its k-point to the true top, and the gap of 6.1 eV is DD-RSH-CAM's by our DFT code. DD-RSH-CAM's share of exact exchange falls from 100% at short range to 24% at long range, which is the inverse of the crystal's electronic permittivity, and is half way between at 0.4 Å. Where a band edge is made of d levels whose shell isn't full, DD-RSH-CAM's gap can be far too wide: by 1 to 3 eV in the monoxides from MnO to NiO (Liu et al., 2020, J. Phys.: Condens. Matter 32, 015502). In our tests it is 0.7 eV too wide in TiO₂, whose shell is empty, and in LiCoO₂, whose cobalt has no moment, it is 6.5 eV where HSE06 gives 4.2.", "The remaining notes are on the crystal's structure and ground state.", "In a wide-gap oxide of Ti, V, Nb, Ta, Mo or W, the gap in r²SCAN is typically 0 to 15% below the measured edge of absorption, by our tests."], "caution": "Some of these results are doubtful; see the notes after them.", "structure": {"cell": {"a": 6.493, "b": 9.064, "c": 5.208, "beta": 100.72}, "sites": [["In", "4g", 0, 0.3117, 0], ["Ti", "4i", 0.2501, 0, 0.3994], ["O", "2c", 0, 0, 0.5], ["O", "4i", 0.429, 0, 0.7271], ["O", "8j", 0.2322, 0.1699, 0.2062]], "relaxed_in": "r²SCAN", "starting_structure": "a calculated one, made by putting other elements into a structure from the Materials Project or the Crystallography Open Database and relaxing it with the learned potential PET-OMat"}, "values": {"stable_charges": null, "transition_levels": null}, "ground_state": {"method": "r²SCAN", "program": "our DFT code", "energy_above_hull_meV_per_atom": 33, "magnetic_order": "none"}, "notes_on_the_results": {"notes": ["Its levels in DD-RSH-CAM aren't settled, since not every run finished soundly.", "Counting from the valence-band top, the study from r²SCAN's energies, in HSE06's gap of 4.9 eV, has (+1/0) at 3.94 eV. That puts (+1/0) 0.92 eV below HSE06's conduction-band bottom.", "These further numbers aren't settled. By DD-RSH-CAM's own states, at +1, 0 and −1, (+1/0) lies 2.30 eV below the conduction-band bottom."], "on_the_method": {"known_error": "This sort of defect wasn't checked systematically, but donors' levels deeper than 0.1 eV were 0.4 eV from measured ones on average, and anion vacancies' 0.2 eV."}}, "run_times": {"this_property": ["Our DFT code, r²SCAN DFPT permittivity and Born charges with their ground state (11 atoms, 64 k-points, further k-points of its own for the field's response): 13 s on 16 vCPUs (Intel Xeon).", "Our DFT code, RPA@r²SCAN dielectric matrix at one q-point with its ground state (11 atoms, 3 k-points, 628 empty bands, 150 eV screening cutoff): 12 s on 16 vCPUs (AMD EPYC).", "Our DFT code, DD-RSH-CAM single point (11 atoms, 36 k-points): 25 s on 16 vCPUs (AMD EPYC).", "Our DFT code, DD-RSH-CAM's screened stand-in single point with band energies (11 atoms, 36 k-points, bands at 5 k-points): 57 s on 16 vCPUs (AMD EPYC).", "Our DFT code, r²SCAN single point (11 atoms, 64 k-points): 7 s on 4 vCPUs (AMD EPYC).", "Our DFT code, HSE06 single point with band energies (11 atoms, 36 k-points, bands at 5 k-points): 35 s on 16 vCPUs (AMD EPYC).", "Our DFT code, r²SCAN single point with band energies (11 atoms, 144 k-points, bands at 4 k-points): 9 s on 4 vCPUs (AMD EPYC).", "Our DFT code, r²SCAN DFPT Γ-point phonons, permittivity and Born charges with their ground state (11 atoms, 64 k-points, further k-points of its own for the field's response): 20 s on 16 vCPUs (AMD EPYC).", "pydefect, finite-size charge corrections, 21 runs: 2 to 3 s each on 4 vCPUs, summing to 53 s.", "Its runs, timed or not, include those on the perfect crystal, and the semilocal search for the defect's structures."]}}